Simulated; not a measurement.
{"material": "amorphous SiO₂/largely crystalline HfO₂ with an oxide layer of 50% La and 50% Mg", "family": "dipole layers between amorphous silica and largely crystalline hafnia", "design": {"dopant": "La", "codopant": "Mg", "share": 50}, "added_cations_1e14_per_cm2": {"La": 3.63, "Mg": 3.63}, "method": "Learned potentials made this structure. NEP89 quenched the two films, and PET-MAD relaxed them, and then, with every mass set to 25 u, melted the middle of the stack at 5000 K, held it at 3200 K for 4.5 ps, cooled it to 1400 K in 9 ps and then to 100 K, and relaxed it. r²SCAN at 500 eV (PAW, Γ point, dipole correction) then relaxed it for up to 12 steps, towards 0.12 eV/Å. Atoms tagged 0 stayed where the potentials put them, and those tagged 2 moved as one body. The undoped stacks' and crystalline oxides' values were calculated beforehand in the DFT code, with the same PAW files. A threshold shift is the vacuum step of a blank, which is the same stack with a layer of HfO₂, less this stack's.", "check_against_measurements": "This method missed its check: for six elements, differences between mean shifts were 0.32 V off, where 0.25 was allowed and predicting no change gives 0.44. That supports a large change's direction, and not its size. The other quantities are unchecked.", "limits": "There is no silicon channel, gate metal or fixed charge, and the layer was put at the interface by hand. The potentials have no explicit long-range electrostatics. PET-MAD's energies favour large dipoles more than r²SCAN's do, so it probably exaggerates differences between layers. The slab's free faces can set its gap. The melt's height is fixed by an assumed volume for each oxide, which the added thickness mostly repeats.", "note": "This is one small glass. Its step scatters from glass to glass by 0.6 to 1.2 V, depending on the layer, so only the mean of many is a prediction. A state's shares are as the DFT code divides it among the atoms, and another division would give other shares.", "zero_of_the_shifts": "The blank only adds HfO₂ to HfO₂, which should shift nothing, yet its vacuum step lies 0.26 ± 0.05 V from that of the stack with no layer, for an unknown cause. So the zero of these shifts is unsure by about that much, and those from the blank were mostly more negative than the measured ones.", "threshold_shift_of_all_cells_V": {"mean": -0.512, "standard_error": 0.077, "cells": 128, "mean_from_the_stack_with_no_layer": -0.247}, "r2SCAN": {"vacuum_step_hafnia_less_silica_eV": -1.305, "slab_gap_eV": 3.802, "highest_filled_state_shares": {"Si": 0.0, "O": 0.94, "Hf": 0.0, "Mg": 0.05, "La": 0.0}, "lowest_empty_state_shares": {"Si": 0.0, "O": 0.42, "Hf": 0.56, "Mg": 0.01, "La": 0.01}, "threshold_shift_V": -0.67, "largest_force_left_eV_per_angstrom": 0.06, "dopants": {"La": {"effective_coordination_number": 4.94, "oxygen_bond_angstrom": 2.403, "share_of_its_oxygens_on_Si": 0.8, "share_of_its_oxygens_on_Hf": 0.45}, "Mg": {"effective_coordination_number": 3.6, "oxygen_bond_angstrom": 2.003, "share_of_its_oxygens_on_Si": 0.67, "share_of_its_oxygens_on_Hf": 0.25}}, "Si_O_Si_bridges": 37, "oxygens_on_one_Si": 22, "O_O_bonds": 0}, "structure_from_the_learned_potentials": {"cell_angstrom": [10.5, 10.5, 29.0], "elements": "Si Si O O O Si O Si Si O O Si O O Si O O O O O O Si O O Si Si Si Si O O O Si O O O O Si O Si O O O O O Si O O O Si O O Si O Si O O Si O O O Si O Si O O O O O Si O Si O O O O Hf O Hf O Hf O O Hf O Hf Hf O O Hf O O O Hf O Hf O Hf O O O Hf O Hf O Hf Hf O Hf O O O O O O O O O O O O Hf O O O O Hf Hf O O Hf O O O Hf Hf Hf O Hf O O Hf O O O Mg O O O Mg O O Mg O O O La O La La O La Mg", "tags": "011011000100011110110110101111011001110111111100100100111010000011000100212111112222122221121212211111221112212111212121221212121222212221112211111111111111111111", "positions_angstrom": [[5.265, 9.789, 6.3], [7.631, 5.728, 9.384], [9.951, 4.271, 16.207], [4.364, 3.748, 6.704], [8.841, 5.363, 10.5], [2.96, 4.892, 11.065], [2.082, 4.79, 7.355], [4.171, 7.804, 8.313], [0.012, 1.104, 7.027], [2.966, 9.227, 11.871], [4.382, 6.175, 8.032], [0.307, 8.926, 6.035], [2.952, 1.602, 7.51], [0.712, 6.712, 14.845], [9.182, 8.484, 11.475], [10.151, 4.462, 13.365], [6.446, 5.612, 12.631], [5.263, 8.869, 7.677], [0.59, 1.872, 13.322], [9.26, 10.085, 11.802], [6.665, 4.502, 8.825], [3.504, 7.741, 12.328], [1.772, 2.908, 9.254], [0.81, 10.486, 6.138], [1.644, 8.064, 14.766], [8.231, 9.89, 6.272], [0.639, 3.534, 17.07], [6.446, 6.994, 11.805], [4.032, 4.386, 9.927], [1.047, 9.489, 14.285], [0.596, 0.721, 8.525], [9.901, 2.915, 12.866], [7.714, 7.977, 12.104], [3.448, 6.298, 5.664], [4.139, 8.991, 5.374], [9.854, 3.058, 11.203], [3.824, 9.85, 10.587], [8.492, 2.321, 13.428], [2.056, 1.378, 8.843], [3.111, 6.477, 11.398], [9.238, 8.28, 9.86], [4.025, 5.233, 18.049], [6.562, 6.674, 10.207], [3.452, 4.102, 12.413], [10.24, 4.457, 10.446], [5.227, 10.486, 10.945], [1.498, 8.148, 5.244], [10.365, 4.466, 8.831], [5.685, 1.506, 17.419], [6.758, 9.815, 5.613], [2.825, 8.132, 7.455], [5.526, 3.632, 9.71], [8.307, 6.558, 8.124], [2.994, 7.885, 5.847], [3.967, 8.423, 9.771], [2.798, 0.444, 9.926], [5.446, 0.67, 14.532], [8.932, 0.849, 6.664], [10.288, 7.658, 12.252], [9.318, 9.075, 5.346], [3.603, 5.219, 6.925], [0.397, 2.699, 6.916], [4.455, 2.186, 7.311], [5.073, 0.924, 6.474], [6.053, 3.198, 11.177], [1.291, 4.836, 10.961], [5.297, 2.321, 8.71], [10.45, 8.149, 7.453], [1.056, 3.74, 8.025], [5.126, 7.797, 12.317], [9.045, 8.014, 8.283], [8.076, 9.159, 7.705], [2.104, 5.701, 23.696], [4.229, 4.858, 14.79], [9.1, 5.701, 23.693], [7.561, 0.952, 19.787], [4.692, 2.807, 17.354], [3.746, 6.346, 19.72], [7.501, 8.97, 17.259], [7.287, 5.425, 19.544], [9.093, 2.891, 23.752], [2.099, 0.45, 23.702], [0.351, 1.742, 23.33], [0.355, 0.489, 21.747], [5.389, 5.243, 16.461], [9.106, 9.58, 22.233], [9.105, 0.452, 23.704], [0.35, 3.215, 21.944], [3.852, 6.99, 23.328], [5.501, 4.457, 20.14], [5.263, 1.751, 19.621], [5.601, 8.14, 23.756], [1.767, 8.61, 18.206], [5.597, 0.45, 23.689], [0.683, 0.991, 19.389], [7.36, 0.483, 21.746], [2.103, 4.328, 22.225], [8.759, 6.9, 19.448], [0.053, 7.271, 17.799], [2.551, 4.601, 20.134], [5.679, 8.507, 18.136], [3.75, 8.297, 18.706], [9.097, 4.326, 22.227], [7.338, 5.737, 21.746], [9.033, 8.598, 18.419], [3.976, 3.354, 19.242], [7.234, 1.728, 17.941], [5.595, 4.33, 22.229], [2.104, 2.893, 23.753], [9.334, 1.686, 19.834], [2.102, 8.143, 23.754], [5.608, 7.252, 16.448], [0.298, 2.016, 17.552], [2.187, 8.387, 16.259], [7.356, 8.461, 21.944], [0.817, 4.57, 18.274], [5.597, 5.698, 23.707], [2.538, 1.93, 19.608], [3.84, 0.481, 21.741], [5.857, 6.958, 19.401], [5.603, 9.572, 22.225], [5.594, 2.891, 23.753], [1.994, 9.823, 20.135], [3.853, 8.457, 21.936], [3.906, 0.369, 14.792], [3.847, 1.741, 23.322], [3.846, 0.185, 19.528], [3.849, 3.205, 21.928], [5.678, 9.701, 20.039], [7.351, 6.99, 23.33], [0.355, 8.461, 21.934], [0.356, 5.738, 21.741], [7.344, 3.211, 21.934], [0.134, 5.851, 19.566], [0.355, 6.994, 23.324], [2.104, 9.579, 22.227], [3.856, 5.734, 21.745], [5.445, 4.009, 13.286], [0.08, 9.864, 18.229], [5.056, 0.016, 17.699], [7.347, 1.744, 23.324], [9.107, 8.141, 23.756], [7.041, 4.839, 17.653], [2.863, 7.483, 13.802], [9.501, 6.438, 13.525], [8.473, 7.006, 15.087], [6.566, 4.195, 15.025], [6.448, 9.971, 14.096], [0.444, 10.44, 12.734], [8.588, 9.693, 19.988], [5.592, 1.925, 13.457], [7.062, 8.296, 15.243], [6.158, 1.351, 15.842], [9.074, 4.533, 20.115], [2.471, 0.083, 17.884], [1.992, 0.778, 15.766], [1.821, 7.067, 19.654], [1.961, 4.711, 14.209], [8.114, 2.887, 15.818], [1.889, 3.307, 16.051], [7.067, 0.87, 11.885], [9.837, 6.272, 16.218]]}, "structure_after_r2SCAN": {"cell_angstrom": [10.5, 10.5, 29.0], "elements": "Si Si O O O Si O Si Si O O Si O O Si O O O O O O Si O O Si Si Si Si O O O Si O O O O Si O Si O O O O O Si O O O Si O O Si O Si O O Si O O O Si O Si O O O O O Si O Si O O O O Hf O Hf O Hf O O Hf O Hf Hf O O Hf O O O Hf O Hf O Hf O O O Hf O Hf O Hf Hf O Hf O O O O O O O O O O O O Hf O O O O Hf Hf O O Hf O O O Hf Hf Hf O Hf O O Hf O O O Mg O O O Mg O O Mg O O O La O La La O La Mg", "tags": "011011000100011110110110101111011001110111111100100100111010000011000100212111112222122221121212211111221112212111212121221212121222212221112211111111111111111111", "positions_angstrom": [[5.265, 9.789, 6.3], [7.627, 5.731, 9.377], [10.013, 4.264, 16.071], [4.364, 3.748, 6.704], [8.829, 5.367, 10.492], [2.954, 4.894, 11.05], [2.082, 4.79, 7.355], [4.171, 7.804, 8.313], [0.012, 1.104, 7.027], [3.031, 9.237, 11.866], [4.382, 6.175, 8.032], [0.307, 8.926, 6.035], [2.952, 1.602, 7.51], [0.708, 6.742, 14.758], [9.194, 8.49, 11.461], [10.102, 4.535, 13.254], [6.408, 5.563, 12.586], [5.263, 8.869, 7.677], [0.526, 1.934, 13.322], [9.185, 10.096, 11.786], [6.665, 4.502, 8.825], [3.549, 7.75, 12.312], [1.772, 2.906, 9.253], [0.81, 10.486, 6.138], [1.641, 8.089, 14.69], [8.231, 9.89, 6.272], [0.654, 3.502, 16.978], [6.466, 6.955, 11.793], [4.03, 4.399, 9.905], [1.014, 9.514, 14.228], [0.596, 0.721, 8.525], [9.84, 2.972, 12.838], [7.799, 7.838, 12.133], [3.448, 6.298, 5.664], [4.139, 8.991, 5.374], [9.832, 3.048, 11.166], [3.84, 9.852, 10.564], [8.434, 2.391, 13.41], [2.056, 1.378, 8.843], [3.138, 6.468, 11.406], [9.234, 8.29, 9.853], [4.004, 5.216, 17.98], [6.563, 6.694, 10.184], [3.419, 4.066, 12.379], [10.23, 4.465, 10.446], [5.262, 10.481, 10.853], [1.498, 8.148, 5.244], [10.365, 4.466, 8.831], [5.661, 1.477, 17.333], [6.758, 9.815, 5.613], [2.825, 8.132, 7.455], [5.513, 3.642, 9.694], [8.307, 6.558, 8.124], [2.994, 7.885, 5.847], [3.96, 8.412, 9.766], [2.8, 0.443, 9.919], [5.446, 0.649, 14.464], [8.932, 0.849, 6.664], [10.364, 7.739, 12.216], [9.318, 9.075, 5.346], [3.603, 5.219, 6.925], [0.397, 2.699, 6.916], [4.455, 2.186, 7.311], [5.073, 0.924, 6.474], [6.037, 3.2, 11.155], [1.287, 4.848, 10.943], [5.297, 2.321, 8.71], [10.45, 8.149, 7.453], [1.056, 3.74, 8.025], [5.173, 7.794, 12.307], [9.045, 8.014, 8.283], [8.076, 9.159, 7.705], [2.098, 5.661, 23.611], [4.182, 4.868, 14.74], [9.094, 5.661, 23.608], [7.534, 0.858, 19.699], [4.668, 2.776, 17.277], [3.739, 6.327, 19.649], [7.483, 8.986, 17.206], [7.279, 5.397, 19.459], [9.087, 2.852, 23.667], [2.092, 0.411, 23.617], [0.345, 1.703, 23.245], [0.348, 0.449, 21.661], [5.354, 5.235, 16.387], [9.1, 9.54, 22.148], [9.098, 0.412, 23.619], [0.344, 3.175, 21.859], [3.846, 6.951, 23.243], [5.493, 4.43, 20.052], [5.217, 1.727, 19.552], [5.595, 8.101, 23.67], [1.754, 8.576, 18.136], [5.591, 0.41, 23.604], [0.671, 0.95, 19.308], [7.353, 0.444, 21.661], [2.096, 4.288, 22.14], [8.754, 6.857, 19.35], [0.06, 7.235, 17.725], [2.536, 4.583, 20.056], [5.655, 8.471, 18.037], [3.739, 8.274, 18.625], [9.091, 4.286, 22.141], [7.332, 5.697, 21.661], [9.022, 8.556, 18.325], [3.951, 3.327, 19.165], [7.194, 1.72, 17.888], [5.588, 4.291, 22.144], [2.098, 2.853, 23.668], [9.301, 1.6, 19.748], [2.096, 8.103, 23.669], [5.602, 7.239, 16.36], [0.257, 1.998, 17.456], [2.168, 8.414, 16.188], [7.35, 8.421, 21.858], [0.811, 4.527, 18.193], [5.591, 5.659, 23.622], [2.509, 1.907, 19.534], [3.834, 0.442, 21.656], [5.859, 6.936, 19.313], [5.596, 9.532, 22.14], [5.588, 2.851, 23.668], [1.978, 9.787, 20.059], [3.847, 8.418, 21.85], [3.92, 0.321, 14.766], [3.84, 1.702, 23.237], [3.832, 0.165, 19.456], [3.843, 3.165, 21.842], [5.687, 9.68, 19.956], [7.345, 6.95, 23.245], [0.348, 8.421, 21.848], [0.35, 5.698, 21.656], [7.338, 3.171, 21.849], [0.136, 5.815, 19.48], [0.348, 6.955, 23.239], [2.097, 9.539, 22.142], [3.85, 5.694, 21.659], [5.4, 3.979, 13.254], [0.064, 9.826, 18.156], [5.037, -0.01, 17.624], [7.341, 1.705, 23.239], [9.101, 8.101, 23.671], [7.043, 4.814, 17.561], [2.893, 7.518, 13.78], [9.472, 6.506, 13.433], [8.476, 7.032, 15.038], [6.505, 4.163, 14.984], [6.455, 9.967, 14.015], [0.338, 10.513, 12.736], [8.59, 9.604, 19.918], [5.532, 1.902, 13.392], [7.044, 8.302, 15.162], [6.167, 1.332, 15.77], [9.064, 4.5, 20.028], [2.439, 0.07, 17.833], [1.988, 0.752, 15.714], [1.811, 7.039, 19.588], [1.906, 4.703, 14.156], [8.09, 2.932, 15.862], [1.927, 3.273, 15.994], [7.056, 0.938, 11.806], [9.848, 6.267, 16.124]]}, "run_times": ["melt and quench of 2 cells with the learned potential PET-MAD, 64 runs (162 atoms): 2,331 to 4,431 s each on 4 vCPUs (AMD EPYC, Intel Xeon).", "r²SCAN relaxation, 128 runs (162 atoms): 132 to 919 s each on 16 vCPUs (AMD EPYC, Intel Xeon).", "HSE06 single point, 4 runs (162 atoms): 407 to 680 s each on 16 vCPUs (AMD EPYC, Intel Xeon)."]}